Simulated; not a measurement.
{"formula": "Ca2Si5N8", "space_group": "Cc", "property": "Bader charges", "method": {"name": "r²SCAN, with Bader's analysis of the density", "program": "our DFT code", "known_error": "In our tests on over 100 crystals, our DFT code's and VASP's mean charges of an element differed by 0.01 e in the median, and by about 0.3 e at most, in perchlorates, where our DFT code's match a calculation with all the electrons."}, "notes": ["Sites are numbered by element in the order of the structure's list, and are given only where an element's atoms differ by 0.05 e or more.", "A Bader charge is not an oxidation state: in a salt it's usually smaller, and in an alloy it also counts how the atoms share the space.", "Our own script averages the atoms' charges, and gives any maximum of the density on a bond between two like atoms of a non-metal or metalloid to those atoms.", "The remaining notes are on the crystal's structure and ground state.", "The gap in r²SCAN is typically 20 to 30% too narrow, by our tests."], "values": {"mean_charges_e": {"Ca": 1.55, "Si": 3.19, "N": -2.38}, "charges_of_unlike_sites_e": {"N1": -2.34, "N2": -2.34, "N3": -2.43, "N4": -2.43, "N5": -2.42, "N6": -2.41, "N7": -2.34, "N8": -2.33}, "mean_basin_volumes_Å3": {"Ca": 13.0, "Si": 3.2, "N": 17.3}}, "structure": {"cell": {"a": 14.339, "b": 5.6, "c": 9.678, "beta": 112}, "sites": [["Ca", "4a", 0, 0.2361, 0], ["Ca", "4a", 0.1093, 0.2465, 0.6957], ["Si", "4a", 0.0571, 0.1942, 0.3511], ["Si", "4a", 0.2538, 0.0034, 0.0609], ["Si", "4a", 0.2551, 0.2904, 0.3158], ["Si", "4a", 0.3549, 0.4976, 0.124], ["Si", "4a", 0.3618, 0.208, 0.866], ["N", "4a", 0.1283, 0.01, 0.4946], ["N", "4a", 0.1306, 0.3437, 0.271], ["N", "4a", 0.2948, 0.2581, 0.1675], ["N", "4a", 0.2949, 0.0169, 0.4137], ["N", "4a", 0.3028, 0.2475, 0.6736], ["N", "4a", 0.3331, 0.486, 0.9328], ["N", "4a", 0.4803, 0.4969, 0.7156], ["N", "4a", 0.4861, 0.1395, 0.9276]], "relaxed_in": "r²SCAN", "starting_structure": "a calculated one from the Materials Project"}, "ground_state": {"method": "r²SCAN", "program": "our DFT code", "energy_above_hull_meV_per_atom": 0, "magnetic_order": "none"}, "run_times": {"this_property": ["Our DFT code, r²SCAN single point with Bader charges (30 atoms, 108 k-points): 15 s on 16 vCPUs (AMD EPYC)."]}}